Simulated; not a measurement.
{"step": "MoF3* → MoF2* + F*", "face": "hexagonal MoSi₂(10-11)", "about": "Part of a network of reactions for the thermal atomic layer deposition of MoSi2 on itself. The slab was cut from the crystal at rev-vdW-DF2's lattice (a = 4.612, c = 6.600 Å), and is 6.8 Å thick, with its lowest 45% of atoms held and Si outermost. In rev-vdW-DF2 it had the lowest surface energy, by only 0.7%, of 24 endings of 6 low-index faces that aren't polar, each in its smallest cell, at chemical potentials midway between those of the film's equilibria with its two neighbouring solids. In rev-vdW-DF2's tests of this slab with Cl, CO and an adatom, a finer k-mesh than the energies' moved an energy of adsorption by up to 0.02 eV (1.5%), a wider cell (where the site was the same) by 0.02 eV (1.3%), and more held layers by 0.03 eV (2.0%), where the percentages are of those energies' mean size. The solid MoSi2 of a cycle's reactions is the usual form, against which this one's static energy is +0.028 eV an atom in rev-vdW-DF2. The film is taken to be this form of the crystal, though it may grow in another, or be amorphous.", "method": "Plane-wave PAW DFT in our DFT code. rev-vdW-DF2 made the structures and vibrations, from starts that learned potentials proposed, and r²SCAN+rVV10, optB88-vdW and RPBE are single points on those structures. optB88-vdW is close kin to rev-vdW-DF2, so their agreement shows little, and RPBE has no dispersion, so it binds large fragments too weakly. A star marks what is adsorbed. Each fragment is alone in its cell on a clean face, where a film that grows is crowded and rough. Energies are electronic, with no zero-point energy unless they say so. The slab is Mo18Si42, with its lowest 27 atoms held, in a cell of 1.07 nm² by 22.5 Å, with a dipole correction. Its k-mesh is 2×2 shifted for structures and 3×3 for energies, which are extrapolated from a Gaussian smearing of 0.2 eV. Each energy had a search for lower electronic states. rev-vdW-DF2's also tested for a magnet, and the other methods have spin only where it found one. Wavenumbers are with the slab held still, so by the reduced mass the stretch of a bond to one of its atoms is too low, by up to about half where that atom is much the lighter. Reactants and products are each at their lowest found, and apart, from runs that aren't among those timed here. Atoms count as bonded within 1.22 times the sum of their covalent radii plus 0.1 Å, and hollows of different stacking aren't told apart.", "search": "The learned potential PET-MAD began 18 scans and 40 guesses with the bonds half made, and refined the lowest, which it also tried at 24 other places. Another learned potential climbed from 32 copies of the lowest tops. A second search began from a low pose of MoF3* that DFT had relaxed, and DFT also tried pulling that apart. DFT tried 5 of the lowest paths, and a lower one may exist. Moves between sites and conformers are taken to be faster than the step. One calculator jumped between all these structures, which is the likely cause of any warning on its trajectory's energy.", "known_errors": ["Against 15 barriers of small molecules on Ru, Rh, Ir and NiAl, derived from measurements (three are those of functionals that match molecular beams, one of them RPBE), the mean absolute error was 0.41 eV (46% of the mean size) in rev-vdW-DF2, 0.50 (55%) in r²SCAN+rVV10, 0.35 (39%) in optB88-vdW and 0.16 (18%) in RPBE. On average rev-vdW-DF2 put the 7 from the gas 0.56 eV (77%) too low, the 5 splittings on the surface 0.29 eV (31%) too low and the 3 recombinations 0.28 eV (22%) too high. In rev-vdW-DF2, 29 differences between them of over 0.2 eV (0.87 on average) were 58% off, and 86% had the right sign. So rev-vdW-DF2 missed our pass mark (0.2 eV and 25%, with differences under 50% off and 85% right in sign). RPBE met it. Trends between faces are barely tested. No measured case had a halogen, a precursor or a large ligand, or was on Mo or a silicide.", "In all 26 whole reactions that were checked against tabulated enthalpies (of metal halides, carbonyls and RuO₄), all four methods put the way from the gaseous precursor to the film too far uphill, by a mean 1.6 to 1.9 eV a molecule (47% to 57% of the mean size). Their spread doesn't show this error, and how it's shared among the steps is unknown.", "A random 162 steps were searched again on PET-MAD alone, about three times as hard and from another seed. In rev-vdW-DF2 its top was over 0.1 eV lower (about 14% of a typical barrier) in 24, and that much higher in 11. Only 10 of the lower ones were converged saddles that lead to the products, and those were at most 0.5 eV lower.", "As a test of the program alone, VASP made r²SCAN+rVV10 single points on the same structures for 1099 steps of smaller fragments without spin. Its barriers differed from our DFT code's by a mean 0.004 eV (0.6% of their mean size), and by at most 0.03."], "outcome": "The top is a saddle that was converged on DFT's forces, with a negative curvature along its mode. DFT relaxations from its two sides gave the structures before and after it. Those could stop at 0.05 eV/Å, so either may be a shelf and no true minimum. The Mo–F distance is already 2.60 Å in the minimum before this saddle, as such a bond is stretched in the reactant too.", "top_above_the_reactants_eV": {"rev-vdW-DF2": 0.17, "r²SCAN+rVV10": 0.24, "optB88-vdW": 0.24, "RPBE": 0.12, "range": "0.12 eV, 62% of their mean size (0.07 eV without RPBE)"}, "reaction_energy_eV": {"rev-vdW-DF2": -0.39, "r²SCAN+rVV10": -0.37, "optB88-vdW": -0.31, "RPBE": -0.46, "range": "0.15 eV, 39% of their mean size (0.08 eV without RPBE)", "signs": "agree"}, "rates": {"about": "By transition-state theory, at kT/h over the highest in free energy of the top and the two sides, with no tunnelling, diffusion or count of equivalent paths. Where two fragments meet, a constant is per site, and is to be multiplied by both coverages. The adsorbate's atoms vibrate harmonically on a rigid slab, with imaginary modes and those under 50 cm⁻¹ raised to that, which understates the entropy of what is loosely bound.", "°C": [200, 300, 400], "forward": {"rev-vdW-DF2_zero_point_change_to_the_top_eV": 0.0, "rev-vdW-DF2_prefactor_over_the_top_at_300_°C_per_s": "1.8e+12", "log10_rate_constant_per_s": {"rev-vdW-DF2": [10.4, 10.8, 11.0], "r²SCAN+rVV10": [9.8, 10.2, 10.5], "optB88-vdW": [9.7, 10.2, 10.5], "RPBE": [11.0, 11.3, 11.4], "range": [1.3, 1.1, 0.9], "range_without_RPBE": [0.7, 0.6, 0.5]}}, "backward": {"rev-vdW-DF2_zero_point_change_to_the_top_eV": -0.01, "rev-vdW-DF2_prefactor_over_the_top_at_300_°C_per_s": "2.9e+12", "log10_rate_constant_per_s": {"rev-vdW-DF2": [6.6, 7.6, 8.4], "r²SCAN+rVV10": [6.0, 7.2, 8.0], "optB88-vdW": [6.7, 7.7, 8.4], "RPBE": [6.4, 7.5, 8.2], "range": [0.7, 0.5, 0.4], "range_without_RPBE": [0.7, 0.5, 0.4]}}}, "in_rev-vdW-DF2": {"apart": {"MoF3*": "Mo to 2 Mo and 3 Si; F to 1 Si (×2)", "MoF2*": "Mo to 2 Mo and 4 Si; F to 1 Si", "F*": "F to 1 Si"}, "along_the_path": {"before": {"eV_against_the_top_on_the_structures_mesh": -0.18, "parting_Mo1–F3_Å": 2.6, "bonded": "Mo to 2 Mo and 3 Si; F to 1 Si (×2)"}, "top": {"eV_against_the_top_on_the_structures_mesh": 0.0, "parting_Mo1–F3_Å": 2.57, "bonded": "Mo to 2 Mo and 4 Si; F to 1 Si (×2)"}, "after": {"eV_against_the_top_on_the_structures_mesh": -0.14, "parting_Mo1–F3_Å": 3.4, "bonded": "Mo to 2 Mo and 4 Si; F to 1 Si (×2)"}}, "at_the_top": {"bonds_to_the_slab_Å": {"Mo1–Si(s)": [2.44, 2.95, 3.0, 3.11], "Mo1–Mo(s)": [2.55, 2.59], "F3–Si(s)": [1.67], "F4–Si(s)": [1.7]}, "own_bonds_Å": {"Mo1–F2": 1.89, "Mo1–F4": 2.4}, "bader_charge_e": -1.4, "bader_charges_e": {"Mo1": 0.94, "F2": -0.61, "F3": -0.86, "F4": -0.86}, "work_function_eV": {"clean": 5.07, "with_it": 5.66}, "d_band_centre_of_the_bonded_atoms_when_clean_eV": -0.19, "largest_move_of_a_slab_atom_Å": 0.3, "wavenumbers_cm-1": "79 90 113 132 142 174 180 204 214 491 526 608", "structure_Å": "Mo1 0.00 0.00 0.55; F2 0.52 0.19 2.36; F3 -2.32 0.38 1.61; F4 -1.13 -2.03 1.19; Mo(s) 0.65 -1.06 -1.67; Mo(s) -0.74 1.78 -1.18; Si(s) -1.56 -2.31 -0.44; Si(s) 1.77 1.35 -0.45; Si(s) 2.68 -1.27 0.11; Si(s) -3.06 0.33 0.11"}}, "doubts": ["Some of these results are doubtful; see the notes after them."], "notes_on_the_results": {"doubts": ["MoF3* moves an atom of the slab by 0.76 Å, so it doesn't simply lie on the face as that was cut.", "MoF3* is 0.59 eV higher in rev-vdW-DF2 in the lowest pose found with no bond past the usual limit.", "On a rigid slab the saddle has no imaginary mode, so its lowest one is left out of the rates."]}, "run_times": ["a search for a fragment's poses with the learned potential PET-MAD (64 atoms): 331 s on 16 vCPUs (AMD EPYC).", "a search for a step's saddles with the learned potential PET-MAD, 2 runs (64 atoms): 1,188 to 1,832 s each on 16 vCPUs (Intel Xeon).", "rev-vdW-DF2 search for a saddle and its ends in our DFT code, with the learned potential PET-MAD choosing the steps, 5 runs (64 atoms): 217 to 870 s each on 16 vCPUs (AMD EPYC, Intel Xeon).", "rev-vdW-DF2 relaxation of a slab in our DFT code (60 atoms): 35 s on 16 vCPUs (Intel Xeon).", "rev-vdW-DF2 single point on a slab in our DFT code, with a search for lower electronic states, 3 runs (60 to 64 atoms): 17 to 202 s each on 16 vCPUs (AMD EPYC).", "r²SCAN+rVV10 single point on a slab in our DFT code, with a search for lower electronic states, 2 runs (60 to 64 atoms): 61 to 82 s each on 16 vCPUs (AMD EPYC).", "optB88-vdW single point on a slab in our DFT code, with a search for lower electronic states, 2 runs (60 to 64 atoms): 48 to 101 s each on 16 vCPUs (Intel Xeon).", "RPBE single point on a slab in our DFT code, with a search for lower electronic states, 2 runs (60 to 64 atoms): 34 to 36 s each on 16 vCPUs (Intel Xeon).", "searches for saddles and their ends with a learned potential, and not DFT (64 atoms): 31 s on one shared H100.", "rev-vdW-DF2 force constants of an adsorbate by finite differences in our DFT code (64 atoms): 199 s on 16 vCPUs (AMD EPYC)."]}